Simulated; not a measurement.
{"formula": "Li2NiW2O8", "space_group": "P-1", "property": "relaxed structure and formation energy", "method": {"name": "r²SCAN+U (U = 2.4 eV on Ni and 3 eV on W)", "program": "dft", "known_error": "On oxides and halides with a U in our tests, it missed measured formation enthalpies by 0.03 eV per atom and volumes by 1% on average. Its competing phases and elements may have used any of our builds. Put on one zero, their energies agreed within 0.13 meV per atom in nine of ten, but about one magnetic run in fifty ended in another state."}, "notes": ["A learned potential took the relaxation's first steps, and DFT finished it. No distortion of lower symmetry was looked for, except any that an order of spins or orbitals brings, so the crystal may be unstable against one.", "The values with spin–orbit coupling rest on a further run, with no atom moved and the spins started along c. All the others leave it out.", "The hull is built from a list of measured and predicted phases of these elements, in the same method. Most of those were relaxed by a learned potential and then loosely by DFT, which in a few left the potential's cell as it was.", "The energies of the metals with a U, and of O₂, F₂ and Cl₂, each have a shift that is fitted to measured formation enthalpies.", "A label such as O1 counts that element's sites, in the structure's order.", "The formation energy is relative to bcc Li, Ni's fitted energy, W's fitted energy and O₂'s fitted energy.", "Our list of phases has no other structure of this formula, so none was compared.", "Its gap is called direct or indirect in the zone of the magnetic cell, which is twice as large as the crystal's primitive cell and folds its bands.", "The formation energy isn't corrected for spin–orbit coupling.", "In our tests on oxides of divalent Mn or Ni, the gap in r²SCAN with a U was mostly too narrow, by up to 1.8 eV.", "r²SCAN+U can choose the wrong magnetic order, or give one to a crystal that really has none."], "structure": {"cell": {"a": 4.904, "b": 5.595, "c": 5.825, "alpha": 108.88, "beta": 91.48, "gamma": 115.45}, "sites": [["Li", "2i", 0.4684, 0.9315, 0.2549], ["Ni", "1a", 0, 0, 0], ["W", "2i", 0.2372, 0.4661, 0.6679], ["O", "2i", 0.012, 0.7526, 0.1883], ["O", "2i", 0.0484, 0.7211, 0.6683], ["O", "2i", 0.457, 0.2752, 0.5425], ["O", "2i", 0.466, 0.241, 0.0769]], "relaxed_in": "r²SCAN+U (U = 2.4 eV on Ni and 3 eV on W)", "before_relaxation": {"source": "a measured one from the Crystallography Open Database", "space_group": "P-1", "cell": {"a": 4.907, "b": 5.602, "c": 5.84, "alpha": 109.08, "beta": 91.48, "gamma": 115.45}, "sites": [["Li", "2i", 0.473, 0.928, 0.254], ["Ni", "1a", 0, 0, 0], ["W", "2i", 0.2357, 0.4663, 0.6649], ["O", "2i", 0.0136, 0.7499, 0.19], ["O", "2i", 0.0482, 0.7218, 0.6701], ["O", "2i", 0.4563, 0.2724, 0.543], ["O", "2i", 0.4678, 0.2421, 0.0769]]}}, "values": {"formation_energy_eV_per_atom": -2.179, "energy_above_hull_meV_per_atom": 0, "band_gap_eV": 3.72, "gap_is_direct": false, "least_direct_gap_eV": 3.75, "density_g_per_cm3": 7.04, "volume_Å3_per_atom": 10.31, "magnetic_order": "antiferromagnetic", "kind_of_order_is_decided_in_this_method": true, "net_moment_μB_per_formula_unit": 0.0, "band_gap_with_spin_orbit_eV": 3.69, "dimensions_of_bonding": 3, "is_polar": false, "nearest_neighbours_Å": {"W–O": 1.77, "Li–O": 1.97, "Ni–O": 2.04}, "neighbours": {"Li": "6 O at 1.97 to 2.29 Å [LiO₆ octahedron, uneven bonds, angles 72 to 106°]", "Ni": "6 O (4 at 2.04 and 2 at 2.15 Å) [NiO₆ octahedron, angles 86 to 94°]", "W": "6 O at 1.77 to 2.29 Å [WO₆ octahedron, uneven bonds, angles 74 to 104°]", "O1": "1 W at 1.77 Å, 1 Li at 1.98 Å and 1 Ni at 2.04 Å", "O2": "2 W at 2.01 and 2.04 Å, 1 Ni at 2.15 Å and 1 Li at 2.24 Å", "O3": "2 W at 1.83 and 2.29 Å and 2 Li at 2.02 and 2.13 Å", "O4": "1 W at 1.81 Å, 2 Li at 1.97 and 2.29 Å and 1 Ni at 2.04 Å"}, "shortest_distances_of_other_pairs_Å": {"Li–Li": 2.68, "Li–W": 2.91, "Li–Ni": 2.93, "W–W": 3.22, "Ni–W": 3.56}, "lowest_mixture_of_other_formulas": [{"formula": "Li2WO4", "space_group": "I4_1/amd", "share_of_atoms": 0.538, "formation_energy_eV_per_atom": -2.369, "structure_is_from": "the Materials Project"}, {"formula": "NiWO4", "space_group": "P2/c", "share_of_atoms": 0.462, "formation_energy_eV_per_atom": -1.94, "structure_is_from": "the Materials Project"}], "energy_above_that_mixture_meV_per_atom": -9}, "measured": ["Measured at an unlisted temperature: a = 4.907 Å, b = 5.602 Å, c = 5.840 Å, α = 109.08°, β = 91.48° and γ = 115.45° (Álvarez-Vega et al., Chemistry of Materials 13, 3871, 2001; COD 4002304). The relaxed volume is 0.3% smaller. In the measured cell, the relaxed fractional coordinates put every atom within 0.04 Å of its measured place.", "The measured magnetic order is antiferromagnetic, collinear, doubling the 4.9 Å and 5.8 Å axes, at 1.5 K, by neutron diffraction, on a powder (Ranjith et al., arXiv:1603.01811, 2016).", "The measured ordered moment of its Ni atoms is 1.8 μB, at 1.5 K, by neutron diffraction, on a powder (Ranjith et al., arXiv:1603.01811, 2016).", "The measured Néel temperature is about 18 K, into an incommensurate order, by nuclear magnetic resonance, on a powder (Ranjith et al., arXiv:1603.01811, 2016).", "The measured Weiss temperature is about −20 K, from the magnetic susceptibility, on a polycrystal (Ranjith et al., arXiv:1603.01811, 2016).", "A real order can be non-collinear, or repeat over a longer distance than any of the few arrangements that are calculated.", "An ordered moment that is measured by neutrons includes the orbital part, and in an antiferromagnet is lowered by zero-point fluctuations of the spins, while a calculated one is the spin within a sphere.", "Measured: volume 10.34 Å³/atom (diffraction)."], "notes_on_the_results": {"notes": ["Through its 6 O, Li shares a face with 1 W, edges with 2 Li and 2 Ni, and corners with 6 W. Through its 6 O, Ni shares edges with 4 Li, and corners with 8 W. Through its 6 O, W shares a face with 1 Li, edges with 2 W, and corners with 6 Li and 4 Ni.", "The relaxed crystal is itself among the listed phases, and the Materials Project or the COD lists a sample in its space group.", "Occupations of the d shells' natural orbitals, out of 1 for each spin, with U = 2.4 eV on Ni and 3 eV on W: Ni, majority 1.00 × 3, 0.99 × 2 and minority 1.00, 0.99 × 2, 0.14, 0.12; W, 0.39 × 2, 0.36, 0.34, 0.33 in both spins."]}, "run_times": {"relaxation_and_ground_state": ["r²SCAN+U single point, 5 runs (13 atoms): from 10 s (80 k-points, light settings) to 18 s (72 k-points, spin-polarised) on 4 vCPUs, summing to 61 s.", "r²SCAN+U single point, 10 runs (spin-polarised): from 7 s (26 atoms, 40 k-points, light settings) to 33 s (13 atoms, 336 k-points) on 16 vCPUs, summing to 2.5 min.", "r²SCAN+U relaxation (13 atoms, 72 k-points, spin-polarised, 8 steps): 58 s on 4 vCPUs (Intel Xeon Platinum 8259CL).", "r²SCAN+U single point with band energies (26 atoms, 168 k-points, bands at 143 k-points, spin-polarised): 4 s on one H100 GPU.", "r²SCAN+U single point with band energies (26 atoms, 168 k-points, bands at 44 k-points, spin-polarised): 24 s on 16 vCPUs (AMD EPYC).", "r²SCAN+U single point with band energies (26 atoms, 24 k-points, bands at 13 k-points, spin-polarised): 14 s on 4 vCPUs (AMD EPYC 9R45).", "r²SCAN+U+SOC single point with band energies (26 atoms, 24 k-points, bands at 13 k-points): 13 s on one H100 GPU.", "Together these used 55 vCPU-minutes and 17 s of an H100."]}}